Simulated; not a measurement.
{"formula": "YScPt2", "space_group": "Amm2", "property": "electric field gradients and quadrupole couplings", "method": {"name": "r²SCAN", "program": "dft", "known_error": "These runs use's own PAW data, which differ from the ground state's."}, "notes": ["The gradients are for atoms at rest. Vzz is the tensor's principal value of largest size. A coupling is the size of eQVzz/h, for the isotope's tabulated quadrupole moment Q (Stone, IAEA, INDC(NDS)-0833, 2021). A site's number counts its element's sites in the structure's order.", "Spin–orbit coupling is left out, which can move the gradients at and beside Pt. In our tests it moved some heavy elements' by next to nothing, and Bi's in Bi₂Se₃ by over half."], "caution": "Some of these results are doubtful; see the notes after them.", "values": {"sites": {"Y": {"Vzz_1e21_V_per_m2": -0.96, "asymmetry": 0.07}, "Sc": {"Vzz_1e21_V_per_m2": -0.24, "asymmetry": 0.34, "isotope": "45Sc", "quadrupole_coupling_size_MHz": 1.25, "highest_NQR_line_MHz": 0.265}, "Pt1": {"Vzz_1e21_V_per_m2": -24.5, "asymmetry": 0.19, "Vzz_axis": "along a"}, "Pt2": {"Vzz_1e21_V_per_m2": 18.9, "asymmetry": 0.05, "Vzz_axis": "along b"}}}, "structure": {"cell": {"a": 4.416, "b": 3.615, "c": 10.232}, "sites": [["Y", "2a", 0, 0, 0], ["Sc", "2b", 0.5, 0, 0.2775], ["Pt", "2a", 0, 0, 0.7291], ["Pt", "2b", 0.5, 0, 0.5546]], "relaxed_in": "r²SCAN", "starting_structure": "a calculated one from the Alexandria database"}, "ground_state": {"method": "r²SCAN", "program": "dft", "energy_above_hull_meV_per_atom": 61, "magnetic_order": "none"}, "notes_on_the_results": {"notes": ["By Löwdin's projections in the DFT code, Pt1's d orbitals hold 9.09 electrons, and dxy + dx²−y² − (dxz + dyz)/2 − dz² is +0.03, with z along the axis of Vzz; Pt2's d orbitals hold 9.08 electrons, and dxy + dx²−y² − (dxz + dyz)/2 − dz² is −0.05, with z along the axis of Vzz. These counts move charge from anions to cations, so they compare only between sites with like neighbours, and to about 0.03 electron. A positive imbalance makes Vzz more positive, but uneven p orbitals, which aren't counted, often outweigh it.", "The gradient at Pt1 and Pt2 is what is left of large parts that cancel.", "At Y and Sc, a coarser mesh of k-points may change the gradient by up to a quarter, or by 0.04 × 10²¹ V/m² where it is small.", "We haven't compared a gradient at Pt1 and Pt2 with measurement, so the known error doesn't cover it.", "The remaining notes are on the crystal's structure and ground state.", "The crystal lies 61 meV per atom above another structure of this formula, one from our own calculations in space group Cmcm."]}, "run_times": {"this_property": ["r²SCAN single point with electric field gradients (4 atoms, 12,342 k-points): 33 s on 16 vCPUs (Intel Xeon).", "r²SCAN single point with electric field gradients on a coarser k-mesh as a check (4 atoms, 4,860 k-points): 86 s on 4 vCPUs (Intel Xeon).", "r²SCAN single point (4 atoms, 2,700 k-points): 65 s on 4 vCPUs (Intel Xeon).", "Together these used 19 vCPU-minutes."]}}